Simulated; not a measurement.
{"formula": "Sr6CuAu2", "space_group": "Pnnm", "property": "orbital make-up of the electronic states", "method": {"name": "r²SCAN, with Löwdin's projections of the states", "program": "our DFT code", "known_error": "In our tests on 61 crystals, our DFT code and VASP agreed within 0.05 eV on a centre and 1 point on a share nine times in ten, but another choice of orbitals often changes a share by 10 to 60% of itself, and typically moves a centre by 0.1 eV, or by 0.3 for an early metal's d and 0.7 for a metal's p."}, "notes": ["Our DFT code projects the states on free atoms' orbitals, made orthogonal by Löwdin's method, and our own script averages over energy, so counts and shares are approximate.", "A shell's centre is the mean energy of the middle 80% of its filled states, over all its element's atoms, and its marks are the means around their 10% and 90% points. Its count includes its share of the bonds, so a formally empty shell has one too.", "Energies are from the Fermi level, and states are counted down to −12 eV. A shell may have gaps between its marks, so its centre is a mean and needn't be a level. Weight in a distant band can pull a mark far out, and the centre too.", "Densities of states are of both spins, and are converged to about 5%, except beside narrow peaks and in dips. Those at the Fermi level are averaged over about 0.1 eV, so beside a steep edge they take in its tail.", "The rest of the states lies in shells that aren't named, such as most elements' outer s, or in no orbital, as between the atoms. Most metals' empty p shells aren't projected on, so their neighbours' counts and shares take in part of that weight.", "The empty d shell of Sr is projected on for the shares, and not for the counts.", "The d shell of Sr is wide enough to take in part of the neighbours' states, so its weight at the Fermi level can be too high.", "These states are calculated without spin–orbit coupling, which would split Au 5d."], "structure": {"cell": {"a": 7.23, "b": 7.75, "c": 13.293}, "sites": [["Sr", "4g", 0.2317, 0.3349, 0], ["Sr", "8h", 0.2439, 0.8318, 0.1643], ["Cu", "2a", 0, 0, 0], ["Au", "4f", 0, 0.5, 0.1752]], "relaxed_in": "r²SCAN", "starting_structure": "a calculated one from the Alexandria database"}, "values": {"filled_shells": {"Cu 3d": {"electrons_per_atom": 9.9, "centre_eV": -2.99, "lower_mark_eV": -3.0, "upper_mark_eV": -2.9}, "Au 5d": {"electrons_per_atom": 9.9, "centre_eV": -4.92, "lower_mark_eV": -5.0, "upper_mark_eV": -4.8}}, "states_at_the_fermi_level_per_eV_per_atom": 0.58, "mean_states_per_eV_per_atom_in_ranges_from_the_fermi_level": {"−1.5 to 0 eV": 0.57, "−0.3 to 0 eV": 0.43, "0 to 0.3 eV": 0.67, "0 to 1.5 eV": 1.11}, "shares_at_the_fermi_level_percent": {"Sr 4d": 61, "Au 5d": 1, "Cu 3d": 1, "the rest": 37}, "states_at_the_fermi_level_per_eV_per_atom_of_its_element": {"Sr 4d": 0.54, "Cu 3d": 0.027, "Au 5d": 0.019}}, "ground_state": {"method": "r²SCAN", "program": "our DFT code", "energy_above_hull_meV_per_atom": 45, "magnetic_order": "none"}, "notes_on_the_results": {"notes": ["Within 1.5 eV of the Fermi level the density of states, per eV and atom and averaged over about 0.1 eV, is highest (1.45) at +0.95 eV. Within 1.5 eV of the Fermi level it is lowest (0.28) at the lower end of that range."]}, "run_times": {"this_property": ["Our DFT code, r²SCAN single point with density of states, 2 runs (18 atoms, 75 k-points, 405-point k-mesh for the density of states): 77 to 81 s each on 16 vCPUs (Intel Xeon).", "Of these, the runs added for the analysis of the shells (methods run: r²SCAN) used 22 vCPU-minutes.", "Of these, the runs added for the analysis of the Fermi level (methods run: r²SCAN) used 21 vCPU-minutes.", "A calculation may also rest on runs that weren't added for it."]}}